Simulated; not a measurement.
{"formula": "Sc4CSb2N", "space_group": "P-3m1", "property": "electric field gradients and quadrupole couplings", "method": {"name": "r²SCAN", "program": "dft", "known_error": "In our tests on 74 crystals, 83 quadrupole couplings of various elements lay typically 10% from the measured ones, and within 25% four times in five, though small ones can be far off."}, "notes": ["The gradients are for atoms at rest. Vzz is the tensor's principal value of largest size. A coupling is the size of eQVzz/h, for the isotope's tabulated quadrupole moment Q (Stone, IAEA, INDC(NDS)-0833, 2021). A site's number counts its element's sites in the structure's order.", "Spin–orbit coupling is left out, which can move the gradients at and beside Sb. In our tests it moved some heavy elements' by next to nothing, and Bi's in Bi₂Se₃ by over half."], "caution": "Some of these results are doubtful; see the notes after them.", "structure": {"cell": {"a": 3.389, "c": 14.024}, "sites": [["Sc", "2d", "1/3", "2/3", 0.0854], ["Sc", "2d", "1/3", "2/3", 0.417], ["C", "1a", 0, 0, 0], ["Sb", "2d", "1/3", "2/3", 0.7463], ["N", "1b", 0, 0, 0.5]], "relaxed_in": "r²SCAN", "starting_structure": "a calculated one from the Open Quantum Materials Database"}, "values": {"sites": {"Sc1": {"Vzz_1e21_V_per_m2": 1.41, "asymmetry": 0.0, "isotope": "45Sc", "quadrupole_coupling_size_MHz": 7.5, "highest_NQR_line_MHz": 1.61}, "Sc2": {"Vzz_1e21_V_per_m2": 0.76, "asymmetry": 0.0, "isotope": "45Sc", "quadrupole_coupling_size_MHz": 4.05, "highest_NQR_line_MHz": 0.869}, "C": {"Vzz_1e21_V_per_m2": 0.51, "asymmetry": 0.0}, "Sb": {"Vzz_1e21_V_per_m2": -31.0, "asymmetry": 0.0, "Vzz_axis": "along c", "isotope": "121Sb", "quadrupole_coupling_size_MHz": 407, "highest_NQR_line_MHz": 122}, "N": {"Vzz_1e21_V_per_m2": -0.17, "asymmetry": 0.0, "isotope": "14N", "quadrupole_coupling_size_MHz": 0.082, "highest_NQR_line_MHz": 0.062}}}, "ground_state": {"method": "r²SCAN", "program": "dft", "energy_above_hull_meV_per_atom": 125, "magnetic_order": "none"}, "notes_on_the_results": {"notes": ["By Löwdin's projections, Sb's p orbital along the axis of Vzz holds 1.45 electrons, and the two across it 1.12 each on average. These counts move charge from anions to cations, so they compare only between sites with like neighbours, and to about 0.03 electron. In our tests such counts followed large changes of a gradient, but not always those of about 10%.", "At Sc1, Sc2, C and N, a coarser mesh of k-points may change the gradient by up to a quarter, or by 0.04 × 10²¹ V/m² where it is small."]}, "run_times": {"this_property": ["r²SCAN single point with electric field gradients, 2 runs (8 atoms): 9 s (1,805 k-points) and 15 s (3,042 k-points) on 16 vCPUs (AMD EPYC).", "r²SCAN single point (8 atoms, 900 k-points): 28 s on 4 vCPUs (Intel Xeon).", "Together these used 8.3 vCPU-minutes."]}}